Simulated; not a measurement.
{"formula": "LiErGe", "space_group": "P-62m", "property": "surface energy and work function", "of": {"face": "(1 1 -2 1)", "terminations": ["Li, with Ge at 0.09 Å beneath it as cut", "2 Ge, with 2 Er at 0.20 Å beneath it as cut"]}, "method": {"name": "r²SCAN on a slab", "program": "our DFT code", "known_error": "In our r²SCAN tests, work functions were 0.2 eV too low on average and up to 0.7 (37 faces of 16 crystals), and five elements' mean surface energies within 21% of measurement; compounds' are untested."}, "notes": ["The surface stress is rough: in our test on one face of a metal, it went from 0.8 to 1.9 N/m with the mesh and the thickness.", "The cut breaks 13.6 Li–Er (3.19 to 3.32 Å), 10.6 Er–Ge (2.96 Å), 7.6 Li–Ge (2.66 to 2.75 Å), 6.1 Er–Er (3.61 Å) and 3.0 Li–Li (2.82 Å) bonds per nm², for the two new faces together.", "The slab's two sides differ, so its energy and stress are their means, and any pair of numbers is in the order of the terminations.", "The slab is bare and stoichiometric. A learned potential (PET-OMat) chose its cut and starting positions, from which r²SCAN relaxed it, with its middle held. A reconstruction may have been missed, and no other thickness was tried.", "The remaining notes are on the crystal's structure and ground state.", "Er is calculated as trivalent, with its 4f electrons held in the core, so their moment and levels are left out. Its PAW file is pslibrary's, regenerated with an added f projector that was set by agreement with VASP."], "caution": "Some of these results are doubtful; see the notes after them.", "values": {"mean_surface_energy_J_per_m2": 1.22, "work_function_eV": null, "mean_tensile_surface_stress_averaged_over_directions_N_per_m": 0.0, "outer_atoms_move_out_from_slab_middle_A": [{"Li": 0.06}, {"Ge": -0.06}]}, "structure": {"cell": {"a": 6.989, "c": 4.195}, "sites": [["Li", "3f", 0.2332, 0, 0], ["Er", "3g", 0.5763, 0, 0.5], ["Ge", "1b", 0, 0, 0.5], ["Ge", "2c", "1/3", "2/3", 0]], "relaxed_in": "r²SCAN", "starting_structure": "a calculated one from the Materials Project", "slab": {"atoms": 36, "thickness_A": 10.7, "surface_cell": {"a": 8.15, "b": 8.15, "gamma": 95.9}}}, "ground_state": {"method": "r²SCAN", "program": "our DFT code", "energy_above_hull_meV_per_atom": 0, "magnetic_order_without_4f_moments": "none"}, "notes_on_the_results": {"notes": ["The crystal has next to no gap, but the slab has one of 0.20 eV, and its Fermi level is taken at the middle of that. So its levels are unreliable, and aren't given as values.", "Another cut of this face gives 1.21 J/m², as the mean of its two sides.", "The remaining notes are on the crystal's structure and ground state.", "Learned potentials relaxed some other structures of this formula and put them higher, and DFT didn't calculate them, so one may still be lower.", "The ground state's bands, in r²SCAN, touch or overlap only slightly, and that functional can close a real gap."]}, "run_times": {"this_property": ["The learned potential PET-OMat, first guess at the structure, which DFT may not use (9 atoms): 8 s on 4 vCPUs (AMD EPYC).", "The learned potential PET-OMat, screening and relaxations of candidate slabs, 3 runs (at most 112 atoms): from 28 s (1 face) to 3.5 min (11 faces) on 16 vCPUs, summing to 4.7 min.", "Our DFT code, r²SCAN relaxation in a fixed cell, 6 runs (cell with vacuum): from 21 s (27 atoms, 54 k-points, 4 steps) to 9.7 min (72 atoms, 15 k-points, 20 steps) on 16 vCPUs, summing to 13 min.", "Our DFT code, r²SCAN single point, 7 runs: from 16 s (27 atoms, 64 k-points, cell with vacuum) to 12 min (72 atoms, 28 k-points, cell with vacuum) on 16 vCPUs, summing to 20 min.", "Our DFT code, r²SCAN single point, 3 runs (9 atoms): from 44 s (1,024 k-points) to 2.7 min (1,225 k-points) on 4 vCPUs (Intel Xeon), summing to 5.6 min.", "Our DFT code, r²SCAN single point with band energies, 2 runs (cell with vacuum): 40 s (36 atoms, 49 k-points, bands at 13 k-points) and 8.8 min (72 atoms, 28 k-points, bands at 17 k-points) on 16 vCPUs.", "Together these used 13 vCPU-hours.", "These runs were for 6 cuts of its faces together."]}}